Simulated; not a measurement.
{"formula": "Se", "space_group": "Pbam", "property": "band gap", "method": {"name": "HSE06, without phonons or spin–orbit coupling", "program": "dft", "known_error": "In our tests HSE06 closed several narrow gaps, of up to 0.3 eV, and an optical one of 0.75 eV. A zero can also be false where the real crystal has a lower symmetry."}, "notes": ["The calculation keeps the crystal's symmetry, so it could miss a gap that needs orbitals or charges to order, or atoms to pair."], "caution": "The crystal's structure or ground state is in some doubt; see the notes after the results.", "structure": {"cell": {"a": 4.482, "b": 8.165, "c": 2.732}, "sites": [["Se", "4g", 0.1696, 0.1103, 0]], "relaxed_in": "r²SCAN+rVV10", "starting_structure": "a calculated one from the Alexandria database"}, "values": {"band_gap_eV": 0.0}, "measured": ["Measured on Se (gray, helical chains, P3121): band gap 1.84 eV.", "Measured on Se (hexagonal selenium, P3121): band gap 1.8 eV (quoted experimental value).", "Measured on Se (grey selenium): band gap 1.8 eV (300 K)."], "ground_state": {"method": "r²SCAN+rVV10", "program": "dft", "energy_above_hull_meV_per_atom": 158, "band_gap_eV": 0.0, "magnetic_order": "none"}, "notes_on_the_results": {"notes": ["The remaining notes are on the crystal's structure and ground state.", "Another structure of this formula, a measured one (COD 9008579) in space group P3_221, lies 158 meV per atom below the crystal."]}, "run_times": {"this_property": ["HSE06 single point with band energies (4 atoms, 162 k-points, bands at 8 k-points): 15 s on 16 vCPUs (Intel Xeon)."]}}